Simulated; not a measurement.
{"formula": "YFe2O4", "space_group": "P-1", "property": "altermagnetism and spin splitting", "method": {"name": "r²SCAN+U (U = 2.5 eV on Fe)", "program": "dft", "known_error": "Its classing of a given order agreed with a second analysis for all 137 antiferromagnets in our tests, so it is as sure as the calculated order and structure."}, "notes": ["In the calculated order, spins are parallel out to 3.04 Å, and opposed in all of the Fe2–Fe2 pairs at 3.08 Å and in none of the Fe1–Fe2 pairs at 3.11 Å. An element's sites are numbered as they come in the structure. The real crystal's pattern can be another.", "The remaining notes are on the crystal's structure and ground state.", "In our tests on oxides, the gap in r²SCAN with a U missed measured ones by 0.5 eV on average, and was about as often too wide as too narrow.", "r²SCAN+U can choose the wrong magnetic order, or give one to a crystal that really has none."], "caution": "The crystal's structure or ground state is in some doubt; see the notes after the results.", "values": {"is_altermagnet": false, "largest_spin_moment_within_a_sphere_μB": 3.86}, "structure": {"cell": {"a": 3.469, "b": 6.06, "c": 8.696, "alpha": 104.58, "beta": 89.83, "gamma": 90.34}, "sites": [["Y", "1a", 0, 0, 0], ["Y", "1e", 0.5, 0.5, 0], ["Fe", "2i", 0.0061, 0.2118, 0.6383], ["Fe", "2i", 0.5011, 0.71, 0.6431], ["O", "2i", 0.0004, 0.7122, 0.1302], ["O", "2i", 0.0132, 0.881, 0.6086], ["O", "2i", 0.4997, 0.7869, 0.8797], ["O", "2i", 0.4963, 0.6407, 0.3787]], "relaxed_in": "r²SCAN+U (U = 2.5 eV on Fe)", "starting_structure": "a calculated one from the Materials Project"}, "ground_state": {"method": "r²SCAN+U", "program": "dft", "energy_above_hull_meV_per_atom": 39, "magnetic_order": "antiferromagnetic"}, "notes_on_the_results": {"notes": ["It isn't an altermagnet, since a translation takes one spin's atoms to the other's, which makes the two spins' bands the same at every k-point. None of the orders that were searched is one.", "The remaining notes are on the crystal's structure and ground state.", "The crystal's structure is within 0.1 Å of space group P2/m.", "The lowest calculated mixture of competing phases rests on the fitted energy of Fe, with which that metal's compounds are usually off by 0.1 eV for each of its atoms, and seldom by over 0.3. Alloys and other metal-rich compounds of Fe are left out in r²SCAN+U, and one of them might lower the mixture."]}}